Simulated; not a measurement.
{"formula": "CaRuB", "space_group": "P-6m2", "property": "orbital make-up of the electronic states", "method": {"name": "r²SCAN, with Löwdin's projections of the states", "program": "our DFT code", "known_error": "In our tests on 61 crystals, our DFT code and VASP agreed within 0.05 eV on a centre and 1 point on a share nine times in ten, but another choice of orbitals often changes a share by 10 to 60% of itself, and typically moves a centre by 0.1 eV, or by 0.3 for an early metal's d and 0.7 for a metal's p."}, "notes": ["Our DFT code projects the states on free atoms' orbitals, made orthogonal by Löwdin's method, and our own script averages over energy, so counts and shares are approximate.", "A shell's centre is the mean energy of the middle 80% of its filled states, over all its element's atoms, and its marks are the means around their 10% and 90% points. Its count includes its share of the bonds, so a formally empty shell has one too.", "Energies are from the Fermi level, and states are counted down to −12 eV, or −17 for B 2p. A shell may have gaps between its marks, so its centre is a mean and needn't be a level. Weight in a distant band can pull a mark far out, and the centre too.", "Densities of states are of both spins, and are converged to about 5%, except beside narrow peaks and in dips. Those at the Fermi level are averaged over about 0.1 eV, so beside a steep edge they take in its tail.", "The rest of the states lies in shells that aren't named, such as most elements' outer s, or in no orbital, as between the atoms. Most metals' empty p shells aren't projected on, so their neighbours' counts and shares take in part of that weight.", "The empty d shell of Ca is projected on for the shares, and not for the counts.", "The d shell of Ca is wide enough to take in part of the neighbours' states, so its weight at the Fermi level can be too high."], "caution": "The crystal's structure or ground state is in some doubt; see the notes after the results.", "structure": {"cell": {"a": 3.576, "c": 4.448}, "sites": [["Ca", "1a", 0, 0, 0], ["Ru", "1d", "1/3", "2/3", 0.5], ["B", "1f", "2/3", "1/3", 0.5]], "relaxed_in": "r²SCAN", "starting_structure": "a calculated one from the Alexandria database"}, "values": {"filled_shells": {"Ru 4d": {"electrons_per_atom": 7.6, "centre_eV": -2.28, "lower_mark_eV": -4.7, "upper_mark_eV": -1.0}, "B 2p": {"electrons_per_atom": 2.5, "centre_eV": -3.07, "lower_mark_eV": -4.2, "upper_mark_eV": -1.1}}, "states_at_the_fermi_level_per_eV_per_atom": 0.31, "mean_states_per_eV_per_atom_in_ranges_from_the_fermi_level": {"−1.5 to 0 eV": 0.81, "−0.3 to 0 eV": 0.34, "0 to 0.3 eV": 0.33, "0 to 1.5 eV": 0.41}, "shares_at_the_fermi_level_percent": {"Ru 4d": 44, "B 2p": 21, "Ca 3d": 17, "the rest": 18}, "states_at_the_fermi_level_per_eV_per_atom_of_its_element": {"Ca 3d": 0.16, "Ru 4d": 0.41, "B 2p": 0.2}}, "ground_state": {"method": "r²SCAN", "program": "our DFT code", "energy_above_hull_meV_per_atom": 82, "magnetic_order": "none"}, "notes_on_the_results": {"notes": ["Within 1.5 eV of the Fermi level the density of states, per eV and atom and averaged over about 0.1 eV, is highest (1.96) at −1.35 eV. It stays above half of that from −1.63 to −0.98 eV, which reaches beyond those 1.5 eV. Within 1.5 eV of the Fermi level it is lowest (0.24) at −0.65 eV.", "The remaining notes are on the crystal's structure and ground state.", "The crystal lies 82 meV per atom above another structure of this formula, one from Alexandria in space group P4/nmm."]}, "run_times": {"this_property": ["Our DFT code, r²SCAN single point with density of states, 2 runs (3 atoms, 968 k-points, 6,615-point k-mesh for the density of states): 25 to 33 s each on 4 vCPUs (Intel Xeon).", "Of these, the runs added for the analysis of the shells (methods run: r²SCAN) used 1.7 vCPU-minutes.", "Of these, the runs added for the analysis of the Fermi level (methods run: r²SCAN) used 2.2 vCPU-minutes.", "A calculation may also rest on runs that weren't added for it."]}}